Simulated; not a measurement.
{"formula": "InGaAl2O6", "space_group": "C2/c", "property": "infrared spectrum", "method": {"name": "r²SCAN, from the harmonic vibrations at Γ and the Born charges", "program": "dft", "known_error": "In our tests of r²SCAN on 200 measured infrared and Raman lines of 41 crystals, half of the frequencies were within 1.6% and nine in ten within 7%, soft ones worst, but no intensity was compared with a measurement."}, "notes": ["By symmetry, the optical modes are 14Ag + 16Bg, seen in Raman spectra alone; and 13Au + 14Bu, seen in infrared spectra alone.", "Only a few kinds of bond are examined in naming a mode's motion, so it may also stretch others.", "The lines are at their harmonic, transverse frequencies. Stability away from Γ wasn't calculated. Intensities are areas, averaged over directions and for a mole of the formula as it's written. A relative one has the largest as 100, and is null where symmetry forbids the line. Brackets give the direction of the field that is absorbed. Only the main shares of the kinetic energy are given.", "The remaining notes are on the crystal's structure and ground state.", "The gap of an oxide of Zn, Cd, In or tetravalent Sn in r²SCAN is often half the real one."], "structure": {"cell": {"a": 8.796, "b": 10.137, "c": 5.746, "beta": 115.26}, "sites": [["In", "4e", 0, 0.1039, 0.25], ["Ga", "4e", 0, 0.8022, 0.25], ["Al", "8f", 0.1332, 0.4234, 0.1808], ["O", "8f", 0.109, 0.252, 0.0839], ["O", "8f", 0.1161, 0.4431, 0.4733], ["O", "8f", 0.1305, 0.073, 0.6706]], "relaxed_in": "r²SCAN", "starting_structure": "a calculated one from the Alexandria database"}, "values": {"infrared_active_lines": 27, "strongest_line_cm-1": 446, "its_intensity_km_per_mol": 1055, "total_intensity_km_per_mol": 6519, "highest_polar_longitudinal_frequency_cm-1": 915, "lines": [{"frequency_cm-1": 55, "symmetry": "Bg", "relative_intensity": null, "raman_active": true, "kinetic_energy": "In 75%"}, {"frequency_cm-1": 80, "symmetry": "Bu (⊥ b)", "relative_intensity": 7, "raman_active": false, "kinetic_energy": "In 54%, Ga 29%, O 16%"}, {"frequency_cm-1": 113, "symmetry": "Bg", "relative_intensity": null, "raman_active": true, "kinetic_energy": "Ga 60%, In 20%, O 17%"}, {"frequency_cm-1": 126, "symmetry": "Bg", "relative_intensity": null, "raman_active": true, "kinetic_energy": "Ga 44%, In 38%, O 17%"}, {"frequency_cm-1": 138, "symmetry": "Ag", "relative_intensity": null, "raman_active": true, "kinetic_energy": "In 70%, Ga 25%"}, {"frequency_cm-1": 145, "symmetry": "Bu (⊥ b)", "relative_intensity": 2, "raman_active": false, "kinetic_energy": "O 59%, Al 24%"}, {"frequency_cm-1": 161, "symmetry": "Au (∥ b)", "relative_intensity": 4, "raman_active": false, "kinetic_energy": "O 52%, In 26%, Al 21%"}, {"frequency_cm-1": 191, "symmetry": "Ag", "relative_intensity": null, "raman_active": true, "kinetic_energy": "Ga 52%, In 22%"}, {"frequency_cm-1": 195, "symmetry": "Bg", "relative_intensity": null, "raman_active": true, "kinetic_energy": "O 52%, Al 24%, In 21%"}, {"frequency_cm-1": 208, "symmetry": "Bu (⊥ b)", "relative_intensity": 6, "raman_active": false, "kinetic_energy": "O 38%, Al 30%, In 26%"}, {"frequency_cm-1": 212, "symmetry": "Au (∥ b)", "relative_intensity": 0, "raman_active": false, "kinetic_energy": "Ga 55%, In 30%"}, {"frequency_cm-1": 245, "symmetry": "Bu (⊥ b)", "relative_intensity": 22, "raman_active": false, "kinetic_energy": "O 48%, Ga 30%, Al 18%"}, {"frequency_cm-1": 257, "symmetry": "Bg", "relative_intensity": null, "raman_active": true, "kinetic_energy": "O 37%, In 26%, Ga 21%"}, {"frequency_cm-1": 258, "symmetry": "Bu (⊥ b)", "relative_intensity": 17, "raman_active": false, "kinetic_energy": "Ga 49%, O 22%, In 22%"}, {"frequency_cm-1": 297, "symmetry": "Ag", "relative_intensity": null, "raman_active": true, "kinetic_energy": "O 91%"}, {"frequency_cm-1": 308, "symmetry": "Bg", "relative_intensity": null, "raman_active": true, "kinetic_energy": "O 73%, Al 24%"}, {"frequency_cm-1": 310, "symmetry": "Au (∥ b)", "relative_intensity": 27, "raman_active": false, "kinetic_energy": "O 65%, Al 18%"}, {"frequency_cm-1": 319, "symmetry": "Bg", "relative_intensity": null, "raman_active": true, "kinetic_energy": "O 68%"}, {"frequency_cm-1": 320, "symmetry": "Bu (⊥ b)", "relative_intensity": 19, "raman_active": false, "kinetic_energy": "O 75%, Al 20%"}, {"frequency_cm-1": 333, "symmetry": "Ag", "relative_intensity": null, "raman_active": true, "kinetic_energy": "O 56%, Al 44%"}, {"frequency_cm-1": 345, "symmetry": "Ag", "relative_intensity": null, "raman_active": true, "kinetic_energy": "O 71%, Al 19%"}, {"frequency_cm-1": 347, "symmetry": "Au (∥ b)", "relative_intensity": 4, "raman_active": false, "kinetic_energy": "O 95%"}, {"frequency_cm-1": 353, "symmetry": "Bg", "relative_intensity": null, "raman_active": true, "kinetic_energy": "Al 59%, O 29%"}, {"frequency_cm-1": 353, "symmetry": "Au (∥ b)", "relative_intensity": 1, "raman_active": false, "kinetic_energy": "Al 61%, O 38%"}, {"frequency_cm-1": 364, "symmetry": "Ag", "relative_intensity": null, "raman_active": true, "kinetic_energy": "O 51%, Al 43%"}, {"frequency_cm-1": 374, "symmetry": "Bu (⊥ b)", "relative_intensity": 58, "raman_active": false, "kinetic_energy": "O 76%, Al 20%"}, {"frequency_cm-1": 392, "symmetry": "Bu (⊥ b)", "relative_intensity": 2, "raman_active": false, "kinetic_energy": "O 86%"}, {"frequency_cm-1": 402, "symmetry": "Ag", "relative_intensity": null, "raman_active": true, "kinetic_energy": "O 68%, Al 30%"}, {"frequency_cm-1": 415, "symmetry": "Au (∥ b)", "relative_intensity": 16, "raman_active": false, "kinetic_energy": "O 72%, Al 19%"}, {"frequency_cm-1": 427, "symmetry": "Bg", "relative_intensity": null, "raman_active": true, "kinetic_energy": "O 69%, Al 20%"}, {"frequency_cm-1": 446, "symmetry": "Bu (⊥ b)", "relative_intensity": 100, "raman_active": false, "kinetic_energy": "O 61%, Al 32%", "motion": "stretches Al–O"}, {"frequency_cm-1": 458, "symmetry": "Bg", "relative_intensity": null, "raman_active": true, "kinetic_energy": "O 93%"}, {"frequency_cm-1": 473, "symmetry": "Ag", "relative_intensity": null, "raman_active": true, "kinetic_energy": "O 68%, Al 31%"}, {"frequency_cm-1": 475, "symmetry": "Bg", "relative_intensity": null, "raman_active": true, "kinetic_energy": "O 72%"}, {"frequency_cm-1": 488, "symmetry": "Au (∥ b)", "relative_intensity": 9, "raman_active": false, "kinetic_energy": "O 71%, Al 29%"}, {"frequency_cm-1": 494, "symmetry": "Bu (⊥ b)", "relative_intensity": 60, "raman_active": false, "kinetic_energy": "O 85%"}, {"frequency_cm-1": 505, "symmetry": "Au (∥ b)", "relative_intensity": 26, "raman_active": false, "kinetic_energy": "O 83%, Al 17%"}, {"frequency_cm-1": 519, "symmetry": "Ag", "relative_intensity": null, "raman_active": true, "kinetic_energy": "O 81%, Al 18%"}, {"frequency_cm-1": 522, "symmetry": "Au (∥ b)", "relative_intensity": 0, "raman_active": false, "kinetic_energy": "O 92%"}, {"frequency_cm-1": 546, "symmetry": "Ag", "relative_intensity": null, "raman_active": true, "kinetic_energy": "O 64%, Al 28%"}, {"frequency_cm-1": 569, "symmetry": "Bu (⊥ b)", "relative_intensity": 4, "raman_active": false, "kinetic_energy": "Al 55%, O 31%"}, {"frequency_cm-1": 569, "symmetry": "Bg", "relative_intensity": null, "raman_active": true, "kinetic_energy": "O 68%, Al 18%"}, {"frequency_cm-1": 588, "symmetry": "Ag", "relative_intensity": null, "raman_active": true, "kinetic_energy": "O 81%, Al 18%"}, {"frequency_cm-1": 618, "symmetry": "Bg", "relative_intensity": null, "raman_active": true, "kinetic_energy": "O 91%", "motion": "stretches Al–O"}, {"frequency_cm-1": 635, "symmetry": "Bu (⊥ b)", "relative_intensity": 28, "raman_active": false, "kinetic_energy": "O 92%", "motion": "stretches Ga–O"}, {"frequency_cm-1": 642, "symmetry": "Au (∥ b)", "relative_intensity": 52, "raman_active": false, "kinetic_energy": "O 71%, Al 26%", "motion": "stretches Al–O and Ga–O"}, {"frequency_cm-1": 660, "symmetry": "Ag", "relative_intensity": null, "raman_active": true, "kinetic_energy": "O 92%", "motion": "stretches Al–O and Ga–O"}, {"frequency_cm-1": 672, "symmetry": "Au (∥ b)", "relative_intensity": 0, "raman_active": false, "kinetic_energy": "Al 60%, O 39%", "motion": "stretches Al–O"}, {"frequency_cm-1": 674, "symmetry": "Bg", "relative_intensity": null, "raman_active": true, "kinetic_energy": "Al 76%, O 23%", "motion": "stretches Al–O"}, {"frequency_cm-1": 754, "symmetry": "Bg", "relative_intensity": null, "raman_active": true, "kinetic_energy": "O 85%", "motion": "stretches Ga–O and Al–O"}, {"frequency_cm-1": 759, "symmetry": "Au (∥ b)", "relative_intensity": 26, "raman_active": false, "kinetic_energy": "O 92%", "motion": "stretches Al–O and Ga–O"}, {"frequency_cm-1": 771, "symmetry": "Bu (⊥ b)", "relative_intensity": 28, "raman_active": false, "kinetic_energy": "O 85%", "motion": "stretches Al–O and Ga–O"}, {"frequency_cm-1": 791, "symmetry": "Ag", "relative_intensity": null, "raman_active": true, "kinetic_energy": "O 81%, Al 19%", "motion": "stretches Al–O"}, {"frequency_cm-1": 832, "symmetry": "Bu (⊥ b)", "relative_intensity": 72, "raman_active": false, "kinetic_energy": "O 67%, Al 33%", "motion": "stretches Al–O"}, {"frequency_cm-1": 849, "symmetry": "Bg", "relative_intensity": null, "raman_active": true, "kinetic_energy": "O 89%", "motion": "stretches Al–O"}, {"frequency_cm-1": 857, "symmetry": "Au (∥ b)", "relative_intensity": 28, "raman_active": false, "kinetic_energy": "O 87%", "motion": "stretches Al–O"}, {"frequency_cm-1": 890, "symmetry": "Ag", "relative_intensity": null, "raman_active": true, "kinetic_energy": "O 78%, Al 22%", "motion": "stretches Al–O"}]}, "ground_state": {"method": "r²SCAN", "program": "dft", "energy_above_hull_meV_per_atom": 104, "magnetic_order": "none"}, "notes_on_the_results": {"notes": ["The Born charges, as means over directions and each element's atoms, are 3.27 for In, 2.63 for Ga, 2.82 for Al and −1.92 for O. A line's dipole needn't follow from the mean Born charges, since their principal values run from −2.45 to −1.32 for O."]}, "run_times": {"this_property": ["r²SCAN DFPT Γ-point phonons, permittivity and Born charges with their ground state (20 atoms, 75 k-points, further k-points of its own for the field's response): 84 s on 16 vCPUs (AMD EPYC)."]}}